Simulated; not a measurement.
{"formula": "Zn3In2Se6", "space_group": "R3", "property": "point defect", "of": {"defect": "Se on Zn's site"}, "method": {"name": "HSE06 supercell at one k-point, with the atoms held where r²SCAN+rVV10 left them after a search in PBEsol, and corrected for its size", "program": "VASP 6.6.1, with our DFT code for the band gap and the permittivities, and pydefect 0.10.1 for the correction"}, "notes": ["Charges from +4 to −2 were calculated, in a supercell of 55 atoms whose images lie 10.4 Å apart. There, at one mean-value k-point, away from Γ, VASP relaxed 26 defect structures with PBEsol, and then, with r²SCAN+rVV10, the best at each charge that the defect held. A relaxation stops, often at its first step in the second functional, once it is predicted to gain under 4 meV more in the first or 8 meV in the second, and that gain is counted. One that runs out of steps may have up to 50 meV left. The size correction (after Kumagai and Oba) uses a static permittivity of 9.7 to 11.1 by axis.", "Only the nearest neighbours are listed, so longer bonds may be left out.", "The remaining notes are on the crystal's structure and ground state.", "The gap in r²SCAN+rVV10 is typically 20 to 30% too narrow, by our tests."], "caution": "Some of these results are doubtful; see the notes after them.", "structure": {"cell": {"a": 6.956, "c": 19.848}, "sites": [["Zn", "9b", 0.0016, 0.3139, 0], ["In", "3a", 0, 0, 0.1632], ["In", "3a", 0, 0, 0.4964], ["Se", "3a", 0, 0, 0.2957], ["Se", "3a", 0, 0, 0.6279], ["Se", "3a", 0, 0, 0.9503], ["Se", "9b", 0.0363, 0.3699, 0.456]], "relaxed_in": "r²SCAN+rVV10", "starting_structure": "a calculated one, made by putting other elements into a structure from the Materials Project or the Crystallography Open Database and relaxing it with the learned potential PET-OMat"}, "values": {"host_band_gap_eV": 1.88, "stable_charges": [2, 1, 0, -2], "further_charges_may_be_stable": true, "transition_levels": [{"charges": "+2/+1", "above_valence_band_eV": 0.09, "below_conduction_band_eV": 1.79}, {"charges": "+1/0", "above_valence_band_eV": 0.38, "below_conduction_band_eV": 1.51}, {"charges": "0/-2", "above_valence_band_eV": 1.62, "below_conduction_band_eV": 0.27}]}, "ground_state": {"method": "r²SCAN+rVV10", "program": "our DFT code", "energy_above_hull_meV_per_atom": 19, "magnetic_order": "none"}, "notes_on_the_results": {"notes": ["VASP then ran HSE06 on five of the defect's structures and on the perfect cell, with the atoms held. Those are the states that were stable in r²SCAN or might become so, and the hybrid hasn't tested any other charge. The valence-band top is the perfect cell's highest level, moved by r²SCAN's step from its k-point to the true top, and the gap of 1.9 eV is HSE06's by our DFT code.", "As the Fermi level rises through the gap, the defect's charge goes from +2 to +1, then 0, then −2. (+2/+1) lies 0.09 eV above the valence-band top and 1.79 eV below the conduction-band bottom. (+1/0) lies 0.38 eV above the valence-band top and 1.51 eV below the conduction-band bottom. (0/−2) lies 1.62 eV above the valence-band top and 0.27 eV below the conduction-band bottom. It takes more than one electron at once, but there the charge −1 lies 0.04 eV higher, so near that a negative U isn't shown.", "Counting from the valence-band top, the study from r²SCAN+rVV10's energies, in the same gap, has (+2/+1) at 0.10 eV; (+1/0) at 0.44 eV; (0/−2) at 1.55 eV.", "At a charge of +2, it has 4 Se at 2.43 to 2.69 Å, where Zn had 4 Se at 2.39 to 2.52 Å. At a charge of +1, with one unpaired electron and 83% of the atoms' spin on two Se, it has 3 Se at 2.42 to 2.69 Å, where Zn had 4 Se at 2.39 to 2.52 Å (of which 1 Se is now 3.04 Å away), and lies 0.4 Å off the site. At a charge of 0, it has 3 Se at 2.44 to 2.67 Å, where Zn had 4 Se at 2.39 to 2.52 Å (of which 1 Se is now 3.39 Å away), and lies 0.8 Å off the site. At a charge of −2, it has 2 Se at 2.55 to 2.71 Å and 1 In at 2.58 Å, where Zn had 4 Se at 2.39 to 2.52 Å (of which 2 Se are now 3.29 to 3.40 Å away), and lies 1.2 Å off the site.", "That near the valence-band top, and at so high a charge, (+2/+1) may not lie in the gap at all, given the error of the correction for the cell's size. That near the conduction-band bottom, and at so high a charge, (0/−2) may not lie in the gap at all, given the error of the correction for the cell's size."], "on_the_method": {"known_error": "This sort of defect wasn't checked systematically, but donors' levels deeper than 0.1 eV were 0.3 eV from measured ones on average, and anion vacancies' 0.5 eV."}}, "run_times": {"this_property": ["Our DFT code, r²SCAN single point, 2 runs (11 atoms): 11 s (50 k-points) and 24 s (162 k-points) on 4 vCPUs (AMD EPYC).", "Our DFT code, r²SCAN single point with band energies, 4 runs (11 atoms): from 11 s (50 k-points, bands at 3 k-points) to 28 s (81 k-points, bands at 4 k-points) on 4 vCPUs, summing to 77 s.", "Our DFT code, HSE06 single point (11 atoms, 4×4×4 k-mesh): 53 s on 16 vCPUs (AMD EPYC).", "Our DFT code, r²SCAN DFPT Γ-point phonons, permittivity and Born charges with their ground state (11 atoms, 98 k-points, further k-points of its own for the field's response): 72 s on 16 vCPUs (AMD EPYC).", "pydefect, finite-size charge corrections, 29 runs: 2 to 4 s each on 4 vCPUs, summing to 71 s.", "Its runs, timed or not, include those on the perfect crystal, and the semilocal search for the defect's structures."]}}